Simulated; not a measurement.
{"formula": "GaHTe", "space_group": "Cm", "property": "relaxed structure and formation energy", "method": {"name": "r²SCAN+rVV10", "program": "dft", "known_error": "On layered crystals in our tests, it missed measured formation enthalpies by 0.08 eV per atom and volumes by 1.9% on average. Its competing phases and elements may have used any of our builds. Put on one zero, their energies agreed within 0.13 meV per atom in nine of ten, but about one magnetic run in fifty ended in another state."}, "notes": ["A learned potential took the relaxation's first steps, and DFT finished it. No distortion of lower symmetry was looked for, except any that an order of spins or orbitals brings, so the crystal may be unstable against one.", "The values with spin–orbit coupling rest on a further run, with no atom moved. All the others leave it out.", "The hull is built from a list of measured and predicted phases of these elements, in the same method. Most of those were relaxed by a learned potential and then loosely by DFT, which in a few left the potential's cell as it was.", "The formation energy leaves out zero-point energy, which matters with so much hydrogen.", "A label such as Ga1 counts that element's sites, in the structure's order.", "The formation energy is relative to α-Ga, H₂ molecules and trigonal Te.", "The gap in r²SCAN+rVV10 is typically 20 to 30% too narrow, by our tests.", "With spin–orbit coupling a gap in r²SCAN+rVV10 is usually too narrow, so it needn't be nearer the real one than the gap without."], "structure": {"cell": {"a": 7.07, "b": 4.08, "c": 10.953, "beta": 102.14}, "sites": [["Ga", "2a", 0, 0, 0], ["Ga", "2a", 0.074, 0, 0.2256], ["H", "2a", 0.1644, 0, 0.6207], ["H", "2a", 0.2567, 0, 0.5981], ["Te", "2a", 0.4452, 0, 0.3421], ["Te", "2a", 0.6288, 0, 0.8835]], "relaxed_in": "r²SCAN+rVV10", "before_relaxation": {"source": "a calculated one from the Alexandria database", "space_group": "P1", "cell": {"a": 4.136, "b": 4.137, "c": 11.578, "alpha": 81.13, "beta": 80.2, "gamma": 60.03}, "sites": [["Ga", "1a", 0, 0, 0], ["Ga", "1a", 0.0756, 0.0583, 0.7841], ["H", "1a", 0.2526, 0.2353, 0.4139], ["H", "1a", 0.2615, 0.1001, 0.3752], ["Te", "1a", 0.4476, 0.4204, 0.6729], ["Te", "1a", 0.6281, 0.638, 0.1112]]}}, "values": {"formation_energy_eV_per_atom": -0.256, "energy_above_hull_meV_per_atom": 23, "cohesive_energy_eV_per_atom": 2.88, "band_gap_eV": 1.56, "gap_is_direct": false, "least_direct_gap_eV": 1.94, "density_g_per_cm3": 4.26, "volume_Å3_per_atom": 25.74, "magnetic_order": "none", "formation_energy_with_spin_orbit_eV_per_atom": -0.252, "band_gap_with_spin_orbit_eV": 1.44, "least_direct_gap_with_spin_orbit_eV": 1.82, "dimensions_of_bonding": 2, "is_polar": true, "nearest_neighbours_Å": {"H–H": 0.75, "Ga–Ga": 2.42, "Ga–Te": 2.67}, "neighbours": {"Ga1": "1 Ga at 2.42 Å and 3 Te at 2.67 Å [GaTe₃, with angles of 100°]", "Ga2": "1 Ga at 2.42 Å and 3 Te at 2.67 Å [GaTe₃, with angles of 100°]", "H1": "1 H at 0.75 Å", "H2": "1 H at 0.75 Å", "Te1": "3 Ga at 2.67 Å", "Te2": "3 Ga at 2.67 Å"}, "lowest_mixture_of_other_formulas": [{"formula": "GaTe", "space_group": "C2/m", "share_of_atoms": 0.667, "formation_energy_eV_per_atom": -0.416, "structure_is_from": "the Materials Project"}, {"formula": "H2", "space_group": "I4/mmm", "share_of_atoms": 0.333, "formation_energy_eV_per_atom": -0.004, "structure_is_from": "the Materials Project"}], "energy_above_that_mixture_meV_per_atom": 23}, "notes_on_the_results": {"notes": ["The crystal's relaxation began in space group P1 with 6 atoms in the primitive cell, and ended within 0.03 Å of the higher symmetry of space group Cm.", "Through its 3 Te, each Ga shares corners with 6 Ga (Ga–Te–Ga 100°).", "The strongest bonds, judged by their lengths, form layers and separate H₂ groups, and the shortest contact between those is H–Te at 3.35 Å.", "Another structure of this formula, one from OQMD in space group Cm too, lies 3 meV per atom below the crystal, which counts as a tie, and has nearly the same volume.", "No moments survive from a start with parallel spins.", "The band gap is indirect, from a point near k = (0.07, 0.05, 0) to the zone-boundary point k = (1, 0, −0.5). The least direct gap lies at Γ. Here k is in the reciprocal axes of the conventional cell."]}, "run_times": {"relaxation_and_ground_state": ["The learned potential PET-MAD, first guess at the structure, which DFT may not use (6 atoms): 11 s on 4 vCPUs (AMD EPYC).", "r²SCAN+rVV10 single point, 2 runs (6 atoms): 10 s (40 k-points) and 28 s (60 k-points, spin-polarised) on 4 vCPUs (Intel Xeon).", "r²SCAN+rVV10 relaxation, 3 runs (6 atoms): from 11 s (60 k-points, 9 steps) to 39 s (270 k-points, 10 steps) on 16 vCPUs (Intel Xeon), summing to 71 s.", "r²SCAN+rVV10 single point with band energies (6 atoms, 72 k-points, bands at 215 k-points): 13 s on 16 vCPUs (Intel Xeon).", "r²SCAN+rVV10 single point with band energies, 2 runs (6 atoms, 72 k-points, bands at 30 k-points): 15 to 18 s each on 4 vCPUs (Intel Xeon).", "r²SCAN+rVV10+SOC single point with band energies, 2 runs (6 atoms, 40 k-points): 5 s (bands at 13 k-points) and 13 s (with a search for the band edges over many further k-points) on 16 vCPUs.", "Together these used 33 vCPU-minutes."]}}